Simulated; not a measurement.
{"material": "amorphous Sb₃₇Ge₂₃Te₄₀", "nominal_atomic_percent": {"Ge": 23.0, "Sb": 37.0, "Te": 40.0}, "how_its_cells_were_made": "A learned potential (a NEP) cooled 6 melts of about 99 atoms (starting temperature 1200 K) at 0.7 K/ps, under 0.3 GPa, and another, PET-MAD, annealed them. VASP, in r²SCAN+rVV10 without spin, then relaxed each glass's atoms and volume at 0 K. The melts were cooled under a load, which was chosen to bring six trial glasses near their measured densities. So fast a quench leaves more disorder than a real glass has, and the composition may really crystallise or unmix.", "cell": "Number 6 of 6. One cell's values scatter about the glass's.", "atoms_in_the_cell": {"Ge": 23, "Sb": 36, "Te": 39}, "structure": {"method": "A learned potential's quench, last relaxed in r²SCAN+rVV10 by our DFT code.", "cubic_cell_side_angstrom": 14.633, "positions_angstrom": {"Ge": [[8.05, 4.41, 7.57], [5.62, 4.23, 8.21], [8.52, 6.83, 7.6], [13.81, 4.02, 12.83], [12.09, 0.63, 6.32], [2.63, 2.66, 6.82], [3.87, 3.18, 12.5], [8.82, 6.63, 11.53], [8.63, 3.96, 5.15], [12.62, 0.39, 2.97], [12.01, 5.43, 13.83], [2.33, 13.96, 0.56], [0.54, 3.85, 3.05], [5.33, 0.93, 3.44], [12.55, 4.02, 2.9], [3.17, 2.48, 0.23], [10.14, 7.06, 9.44], [13.67, 1.79, 14.06], [6.17, 5.13, 0.78], [2.24, 4.79, 8.01], [4.49, 2.53, 10.05], [11.26, 14.19, 13.74], [8.47, 4.81, 1.86]], "Sb": [[0.53, 12.98, 7.27], [1.1, 6.39, 4.12], [11.32, 9.46, 9.16], [5.54, 14.63, 7.56], [9.66, 3.26, 9.35], [2.9, 5.62, 12.12], [13.65, 14.4, 10.46], [0.9, 4.56, 10.35], [12.56, 10.21, 0.22], [11.48, 11.33, 4.62], [7.75, 13.87, 11.55], [6.74, 9.14, 2.48], [14.46, 7.26, 9.82], [5.06, 10.91, 13.34], [1.82, 13.03, 12.61], [0.39, 8.29, 12.47], [2.98, 0.71, 8.64], [4.62, 13.54, 12.04], [6.49, 8.26, 8.65], [2.45, 10.4, 0.02], [5.72, 7.79, 0.05], [4.22, 6.55, 7.5], [6.31, 11.88, 1.65], [10.22, 13.69, 9.85], [6.82, 13.33, 4.1], [9.82, 7.66, 5.41], [4.18, 9.14, 3.84], [0.34, 2.52, 5.43], [2.33, 11.05, 9.88], [8.49, 10.3, 5.5], [0.94, 1.56, 1.44], [8.37, 10.92, 12.83], [3.97, 6.31, 4.55], [14.28, 11.47, 3.5], [9.06, 12.17, 0.8], [1.96, 8.64, 8.25]], "Te": [[1.08, 1.1, 11.96], [6.34, 3.59, 13.29], [6.96, 1.59, 10.15], [11.27, 4.11, 5.27], [11.86, 5.11, 9.21], [11.45, 2.23, 1.27], [5.41, 12.39, 9.49], [11.78, 6.22, 1.7], [4.22, 13.43, 5.2], [2.78, 11.99, 2.3], [13.45, 13.04, 1.23], [8.63, 0.38, 13.98], [11.49, 1.2, 11.55], [11.08, 11.81, 12.2], [12.3, 12.61, 7.19], [9.66, 0.97, 7.56], [3.83, 9.2, 11.38], [0.7, 14.35, 4.79], [10.35, 9.77, 1.94], [7.49, 6.11, 4.09], [3.09, 7.87, 1.15], [0.88, 5.57, 14.16], [4.81, 0.41, 0.6], [12.29, 8.71, 6.68], [12.18, 7.93, 12.83], [9.67, 4.56, 12.94], [6.43, 6.1, 10.67], [8.82, 8.21, 13.67], [14.27, 10.62, 10.72], [1.13, 10.38, 6.08], [8.03, 2.38, 3.13], [8.88, 10.78, 8.34], [5.68, 10.0, 6.21], [13.82, 1.56, 8.31], [10.35, 13.81, 3.8], [5.04, 2.93, 5.83], [4.03, 4.24, 2.04], [14.2, 8.96, 2.23], [0.17, 5.78, 6.7]]}}, "density": {"method": "The volume that VASP's r²SCAN+rVV10 gave after the learned potential's quench.", "known_error": "It was about 4% under the measured density in 32 chalcogenide glasses and films.", "g_per_cm3": 5.85}, "thermal_conductivity": {"method": "Calculated by the harmonic theory of Allen and Feldman, in r²SCAN+rVV10 without spin, by our plane-wave PAW DFT code. That relaxed the cell's atoms again at its volume, to 0.003 eV/Å, and found its force constants by perturbation theory, at 300 eV and Γ. They were interpolated to 4×4×4 wavevectors. The long-ranged forces of the Born charges are left out in this cell, where the filled and empty levels at that k-point, which may be a defect's, lie within 0.5 eV, and the levels there are smeared by 0.05 eV. A mode's diffusivity sums its couplings to the others by the heat flux, and we gave that sum's delta function a Gaussian's standard deviation of 0.3 meV, which is four spacings of the lower half of the modes. The modes have Bose–Einstein statistics, and the structure is frozen at every temperature. Anharmonicity, the long free paths of sound waves, any electrons' heat and a film's interfaces are left out.", "known_error": "It usually reads low, and it failed its check on changes. For about 35 chalcogenide glasses and films at room temperature, it gave a median of about 0.75 of the measured value, and 0.6 to 1.15 for eight in ten. Most bulk selenides read about 0.7, as did Ge₂Sb₂Te₅, the best-measured film, while one laboratory's films and two Te-rich glasses mostly read high. It followed the changes among bulk Ge–Ga–Se glasses, but among like tellurides it did worse than assuming none. Other temperatures are unchecked, and many such glasses soften or crystallise below 600 K.", "at_300_k_w_per_m_k": 0.17, "along_x_y_and_z_at_300_k_w_per_m_k": [0.169, 0.172, 0.167], "by_temperature_w_per_m_k": {"100 K": 0.159, "150 K": 0.165, "200 K": 0.168, "250 K": 0.169, "300 K": 0.17, "400 K": 0.17, "500 K": 0.17, "600 K": 0.171}}, "run_times": ["r²SCAN+rVV10 relaxation, perturbation theory and Allen–Feldman sums in our DFT code (98 atoms): 1,002 s on 16 vCPUs (AMD EPYC)."]}